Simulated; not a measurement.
{"formula": "C12H12Br4O2", "space_group": "C2/c", "property": "refractive index and optical absorption", "method": {"name": "r²SCAN+rVV10 by independent particles, moved to HSE06's gap, without excitons, local fields, phonons or spin–orbit coupling", "program": "dft", "known_error": "In our tests on three crystals of molecules or rare-gas atoms the refractive index was 6 to 9% too high, partly because their relaxed cells are denser than the measured ones."}, "notes": ["Local fields, which are strong in a molecule or a molecular ion, would lower the index most along its bonds, and can halve the birefringence, though they hardly changed a carbonate's.", "The onsets rest on HSE06's gap, which is too narrow in such crystals, and leave out excitons, which lower a real edge and so take back much of that error, or reverse it. In our two tests, that gap lay 0.3 and 0.4 eV above the measured edge of absorption.", "Coordinates of k are in the reciprocal axes of the conventional cell.", "The remaining notes are on the crystal's structure and ground state.", "In a crystal of molecules, the gap in r²SCAN+rVV10 was typically 35 to 45% narrower than by G₀W₀ in our tests."], "values": {"refractive_index_at_long_wavelengths": 1.78, "electronic_permittivity": 3.19, "refractive_index_at_589_nm": 1.82, "refractive_index_at_589_nm_by_polarisation": {"nearly perpendicular to the ab plane": 1.76, "along b": 1.78, "at 8° from a": 1.92}, "birefringence_at_long_wavelengths": 0.135, "birefringence_at_589_nm": 0.154, "abbe_number": 29, "onset_of_direct_absorption_at_1_per_μm_eV": 4.48, "onset_above_band_gap_eV": 0.1, "onset_of_direct_absorption_at_10_per_μm_eV": 5.05, "direct_absorption_at_589_nm_per_μm": 0, "efficiency_of_an_ideal_solar_cell_0.5_μm_thick_by_direct_absorption_percent": 0.0}, "structure": {"cell": {"a": 17.263, "b": 12.45, "c": 7.271, "beta": 115.03}, "sites": [["C", "8f", 0.0428, 0.0484, 0.268], ["C", "8f", 0.0431, 0.1474, 0.7675], ["C", "8f", 0.048, 0.3505, 0.807], ["C", "8f", 0.0842, 0.0487, 0.7845], ["C", "8f", 0.0923, 0.2493, 0.7813], ["C", "8f", 0.1783, 0.3198, 0.6299], ["H", "8f", 0.0754, 0.4218, 0.7717], ["H", "8f", 0.0762, 0.1239, 0.2838], ["H", "8f", 0.1546, 0.2433, 0.9128], ["H", "8f", 0.1675, 0.4047, 0.6507], ["H", "8f", 0.189, 0.3114, 0.4934], ["H", "8f", 0.2355, 0.2925, 0.7613], ["O", "8f", 0.1063, 0.2559, 0.6027], ["Br", "8f", 0.0769, 0.3673, 0.1011], ["Br", "8f", 0.2009, 0.0452, 0.8292]], "relaxed_in": "r²SCAN+rVV10", "starting_structure": "a measured one from the Crystallography Open Database"}, "ground_state": {"method": "r²SCAN+rVV10", "program": "dft", "energy_above_hull_meV_per_atom": 233, "magnetic_order": "none"}, "notes_on_the_results": {"notes": ["Every transition is moved up by 0.87 eV, which makes the least direct gap 4.48 eV, as in HSE06. The band gap in HSE06 is 4.37 eV, and without phonons nothing is absorbed between the two.", "The transition across r²SCAN+rVV10's least direct gap, at the zone-boundary point k = (1, 0, 0), is weak: its Kane energy 2|p|²/m is 0.11 eV, as a mean over polarisations. That is summed over the 2 transitions within about 0.03 eV of the lowest. The first transition at that point whose mean Kane energy is 1 eV or more lies 0.67 eV higher.", "Some polarisation reaches 1 per μm at 4.48 eV, and each has done so by 4.80 eV. But they don't all reach it at once until 5.15 eV.", "Up to 11 eV, the mean ε₂, smoothed by 0.1 eV, has 8 peaks, of which the lowest in energy and the most prominent are 3.3 at 5.2 eV, 3.4 at 6.1 eV, 2.7 at 8.1 eV and 2.9 at 9.1 eV.", "The remaining notes are on the crystal's structure and ground state.", "Its volume ends 5% smaller than in the measured structure from which it began. The calculation leaves out thermal and zero-point expansion."]}, "run_times": {"this_property": ["HSE06 single point with band energies (60 atoms, 12 k-points, bands at 4 k-points): 23 s on 32 vCPUs (AMD EPYC).", "r²SCAN+rVV10 single point with independent-particle optics (60 atoms, 30 k-points, 260 bands, k·p interpolation between the k-points): 91 s on 16 vCPUs (Intel Xeon).", "r²SCAN+rVV10 single point with independent-particle optics (60 atoms, 30 k-points, 1 k-point for the optics, 96 empty bands): 17 s on 16 vCPUs (AMD EPYC).", "Together these used 41 vCPU-minutes."]}}